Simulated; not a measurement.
{"formula": "K3Cu2PdF9", "space_group": "P4/mmm", "property": "relaxed structure and formation energy", "method": {"name": "r²SCAN+U (U = 3 eV on Cu)", "program": "dft", "known_error": "On oxides, oxysalts and halides of mono- and divalent Cu in our tests, each left out of the fit of its elements' energies, it missed measured formation enthalpies by 0.02 eV per atom on average. Its competing phases and elements may have used any of our builds. Put on one zero, their energies agreed within 0.13 meV per atom in nine of ten, but about one magnetic run in fifty ended in another state."}, "notes": ["A learned potential took the relaxation's first steps, and DFT finished it. No distortion of lower symmetry was looked for, except any that an order of spins or orbitals brings, so the crystal may be unstable against one.", "The hull is built from a list of measured and predicted phases of these elements, in the same method. Most of those were relaxed by a learned potential and then loosely by DFT, which in a few left the potential's cell as it was.", "The energies of the metals with a U, and of O₂, F₂ and Cl₂, each have a shift that is fitted to measured formation enthalpies.", "A label such as K1 counts that element's sites, in the structure's order.", "The formation energy is relative to bcc K, Cu's fitted energy, fcc Pd (ferromagnetic in r²SCAN, unlike the real metal; the moments lower that metal by about 10 meV per Pd atom) and F₂'s fitted energy.", "Our list of phases has no other structure of this formula, so none was compared.", "Its gap is called direct or indirect in the zone of the magnetic cell, which is twice as large as the crystal's primitive cell and folds its bands.", "r²SCAN+U can choose the wrong magnetic order, or give one to a crystal that really has none.", "Where Cu is beyond divalent, the gap and the moments can be false: r²SCAN with a U gave both to LaCuO₃, whose films are paramagnetic metals (Wang et al., arXiv:2504.07369, 2025)."], "caution": "Some of these results are doubtful; see the notes after them.", "values": {"formation_energy_eV_per_atom": -2.301, "energy_above_hull_meV_per_atom": 21, "band_gap_eV": 1.45, "gap_is_direct": false, "least_direct_gap_eV": 1.68, "density_g_per_cm3": 4.15, "volume_Å3_per_atom": 13.91, "magnetic_order": "antiferromagnetic", "kind_of_order_is_decided_in_this_method": true, "net_moment_μB_per_formula_unit": 0.0, "dimensions_of_bonding": 3, "is_polar": false, "nearest_neighbours_Å": {"Cu–F": 1.89, "Pd–F": 2.09, "K–F": 2.81}, "neighbours": {"K1": "12 F (8 at 2.84 and 4 at 2.96 Å) [KF₁₂ cuboctahedron]", "K2": "12 F (4 at 2.81, 4 at 2.96 and 4 at 3.00 Å) [KF₁₂ cuboctahedron]", "Cu": "6 F (1 at 1.89, 1 at 1.91 and 4 at 2.09 Å) [CuF₆ octahedron, uneven bonds]", "Pd": "6 F (4 at 2.09 and 2 at 2.16 Å) [PdF₆ octahedron]", "F1 and F4": "2 Cu at 1.91 to 2.09 Å (179 to 180° apart) and 4 K at 2.81 to 2.96 Å", "F2": "2 Pd at 2.09 Å (180° apart) and 4 K at 3.00 Å", "F3": "1 Cu at 1.89 Å, 1 Pd at 2.16 Å (Cu–F–Pd 180°) and 4 K at 2.96 Å"}, "shortest_distances_of_other_pairs_Å": {"K–Cu": 3.51, "K–Pd": 3.66, "K–K": 3.8, "Cu–Cu": 3.81}, "lowest_mixture_of_other_formulas": [{"formula": "KCuF3", "space_group": "I4/mcm", "share_of_atoms": 0.667, "formation_energy_eV_per_atom": -2.417, "structure_is_from": "the Materials Project"}, {"formula": "KPdF3", "space_group": "Pm-3m", "share_of_atoms": 0.333, "formation_energy_eV_per_atom": -2.133, "structure_is_from": "the Materials Project"}], "energy_above_that_mixture_meV_per_atom": 21}, "structure": {"cell": {"a": 4.187, "c": 11.904}, "sites": [["K", "1a", 0, 0, 0], ["K", "2g", 0, 0, 0.3192], ["Cu", "2h", 0.5, 0.5, 0.1601], ["Pd", "1d", 0.5, 0.5, 0.5], ["F", "1c", 0.5, 0.5, 0], ["F", "2e", 0, 0.5, 0.5], ["F", "2h", 0.5, 0.5, 0.3187], ["F", "4i", 0, 0.5, 0.1611]], "relaxed_in": "r²SCAN+U (U = 3 eV on Cu)", "before_relaxation": {"source": "a calculated one, made by putting other elements into a structure from the Materials Project or the Crystallography Open Database and relaxing it with the learned potential PET-OMat", "space_group": "P4/mmm", "cell": {"a": 4.165, "c": 12.438}, "sites": [["K", "1a", 0, 0, 0], ["K", "2g", 0, 0, 0.3197], ["Cu", "2h", 0.5, 0.5, 0.1629], ["Pd", "1d", 0.5, 0.5, 0.5], ["F", "1c", 0.5, 0.5, 0], ["F", "2e", 0, 0.5, 0.5], ["F", "2h", 0.5, 0.5, 0.3295], ["F", "4i", 0, 0.5, 0.1659]]}}, "notes_on_the_results": {"notes": ["Through its 6 F, Cu shares corners with 5 Cu (Cu–F–Cu 179 to 180°) and 1 Pd. Through its 6 F, Pd shares corners with 2 Cu and 4 Pd (Pd–F–Pd 180°). That count leaves out K.", "Occupations of the d shells' natural orbitals, out of 1 for each spin, with U = 3 eV on Cu: Cu, majority 1.00 × 3, 0.99 × 2 and minority 1.00 × 3, 0.99, 0.21.", "The electrons with a U may settle in several states, and this is the lowest that a search found in this cell.", "The crystal has moments on Pd, which has no U, and in our tests on such compounds the gap in r²SCAN+U was typically a third of HSE06's."]}, "run_times": {"relaxation_and_ground_state": ["The learned potential PET-MAD, first guess at the structure, which DFT may not use (15 atoms): 12 s on 4 vCPUs (Intel Xeon).", "r²SCAN+U single point (15 atoms, 50 k-points, spin-polarised): 70 s on 4 vCPUs (Intel Xeon).", "r²SCAN+U search for the lowest filling of the orbitals, 2 runs (spin-polarised, light settings): 22 s (30 atoms, 9 k-points) and 2.4 min (15 atoms, 16 k-points) on 4 vCPUs (Intel Xeon).", "r²SCAN+U single point, 7 runs: from 22 s (15 atoms, 50 k-points, spin-polarised) to 44 s (15 atoms, 128 k-points, spin-polarised, light settings) on 4 vCPUs (Intel Xeon), summing to 3.7 min.", "r²SCAN+U single point, 12 runs (spin-polarised): from 14 s (30 atoms, 64 k-points, light settings) to 34 s (30 atoms, 100 k-points) on 16 vCPUs (Intel Xeon), summing to 4.3 min.", "r²SCAN+U relaxation, 2 runs (spin-polarised): 40 s (30 atoms, 100 k-points, 5 steps) and 72 s (15 atoms, 243 k-points, 10 steps) on 16 vCPUs (Intel Xeon).", "r²SCAN+U single point with band energies, 3 runs (30 atoms, 100 k-points, spin-polarised): from 35 s (bands at 11 k-points) to 58 s (bands at 40 k-points) on 16 vCPUs (Intel Xeon), summing to 2.4 min.", "Together these used 2.8 vCPU-hours."]}}